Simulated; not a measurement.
{"formula": "Y5Pb3", "space_group": "P6_3/mcm", "property": "relaxed structure and ground state", "method": {"name": "BLYP", "program": "dft", "in_general": "The crystal is relaxed with density functional theory in a plane-wave PAW code, using BLYP, a GGA functional, with spin. DFT starts from a learned potential's guess (PET-MAD or PET-OMat) where that lies near the starting structure, and from the starting structure too where the guess goes far. A few collinear magnetic orders are tried wherever a moment survives, and the relaxation keeps the starting symmetry unless such an order lowers it. All this is at 0 K, for perfectly ordered crystals, without zero-point energy, spin–orbit coupling, a Hubbard U or long-range dispersion forces."}, "values": {"volume_Å3_per_atom": 30.9, "density_g_per_cm3": 7.16, "formation_energy_eV_per_atom": -0.569, "band_gap_eV": 0.0, "magnetic_order": "none"}, "structure": {"cell": {"a": 9.17, "c": 6.789}, "sites": [["Y", "4d", "1/3", "2/3", 0], ["Y", "6g", 0.2369, 0, 0.25], ["Pb", "6g", 0.6071, 0, 0.25]], "relaxed_in": "BLYP", "starting_structure": "a calculated one from the Materials Project", "before_relaxation": {"space_group": "P6_3/mcm", "cell": {"a": 9.034, "c": 6.658}, "sites": [["Y", "4d", "1/3", "2/3", 0], ["Y", "6g", 0.2389, 0, 0.25], ["Pb", "6g", 0.6065, 0, 0.25]]}}, "notes_on_the_results": {"notes": ["Relaxed Y₅Pb₃: space group P6_3/mcm, 16 atoms in the primitive cell, 30.90 Å³ per atom, 7.16 g/cm³", "Neighbours: Y1 has 6 Pb at 3.29 Å and 8 Y (2 at 3.39 and 6 at 3.96 Å). Y2 has 5 Pb (2 at 3.14, 1 at 3.39 and 2 at 3.68 Å) and 10 Y (2 at 3.76, 4 at 3.96 and 4 at 4.03 Å). Pb has 9 Y at 3.14 to 3.68 Å. The shortest Pb–Pb distance is 3.92 Å.", "Formation energy: −0.569 eV per atom, from hcp Y (space group P6_3/mmc) and fcc Pb (space group Fm-3m).", "Magnetism: no moments. No lower state came from starting with parallel or opposed spins.", "Band gap (BLYP): none, so it is a metal. The density of states at the Fermi level, averaged over about 0.1 eV, is 0.62 per eV per atom."]}, "run_times": {"this_calculation": ["BLYP single point, 9 runs (16 atoms): from 12 s (96 k-points, light settings) to 36 s (96 k-points, spin-polarised, light settings) on 4 vCPUs (AMD EPYC), summing to 3.4 min.", "BLYP single point, 2 runs (32 atoms, 48 k-points, spin-polarised, light settings): 24 to 25 s each on 16 vCPUs (AMD EPYC).", "BLYP relaxation (16 atoms, 96 k-points, 5 steps): 7 s on 16 vCPUs (AMD EPYC).", "BLYP single point with band energies (16 atoms, 150 k-points, bands at 68 k-points): 12 s on 16 vCPUs (AMD EPYC).", "Together these used 32 vCPU-minutes."]}}